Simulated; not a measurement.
{"formula": "MgNi4Zn5", "space_group": "P4/mmm", "property": "plasma frequency and Fermi velocity", "method": {"name": "r²SCAN", "program": "The DFT code and BoltzTraP2 26.3.1", "known_error": "In our tests on 28 metals, its plasma frequencies missed the measured ones by 13% in the median and were mostly too high, most of all in the magnets Fe and FeSn, at 1.7 and 2.6 times the measured."}, "notes": ["BoltzTraP2 interpolated the bands from 2640 irreducible k-points. The sums over the Fermi surface are at 300 K, without spin–orbit coupling. The plasma frequency is Drude's, unscreened. All electrons are taken to have one mean free path λ, which isn't calculated. Correlations that make electrons heavier are left out."], "structure": {"cell": {"a": 2.917, "c": 14.788}, "sites": [["Mg", "1a", 0, 0, 0], ["Ni", "2g", 0, 0, 0.2211], ["Ni", "2g", 0, 0, 0.4074], ["Zn", "1d", 0.5, 0.5, 0.5], ["Zn", "2h", 0.5, 0.5, 0.1297], ["Zn", "2h", 0.5, 0.5, 0.3142]], "relaxed_in": "r²SCAN", "starting_structure": "a calculated one from the Alexandria database"}, "values": {"plasma_frequency_eV": 5.0, "rms_fermi_velocity_1e5_m_per_s": 5.39, "resistivity_times_mean_free_path_1e-16_ohm_m2": 11.2, "lowest_plasma_frequency_eV": 4.14, "highest_plasma_frequency_eV": 5.38, "resistivity_times_mean_free_path_along_best_axis_1e-16_ohm_m2": 9.19, "resistivity_times_mean_free_path_along_worst_axis_1e-16_ohm_m2": 19.5}, "ground_state": {"method": "r²SCAN", "program": "dft", "energy_above_hull_meV_per_atom": 56, "magnetic_order": "none"}, "notes_on_the_results": {"notes": ["The plasma frequency is 5.38 eV in the ab plane and 4.14 along c, with a root mean square of 5.00. On their own k-mesh, these sums have 0.41 states per eV and atom at the Fermi level.", "The resistivity times λ is 9.19 × 10⁻¹⁶ Ω m² in the ab plane and 19.5 along c, with a harmonic mean of 11.2."]}, "run_times": {"this_property": ["r²SCAN single point with band energies (10 atoms, 392 k-points, bands at 77 k-points): 19 s on 4 vCPUs (AMD EPYC).", "r²SCAN single point with band energies, 9 runs (10 atoms, 392 k-points): from 9 s (bands at 162 k-points) to 31 s (bands at 1,320 k-points) on 16 vCPUs (AMD EPYC), summing to 2.8 min.", "BoltzTraP2, band interpolation and Boltzmann transport, 5 runs (10 atoms): from 10 s (8 bands, 77 irreducible k-points) to 67 s (9 bands, 2,640 irreducible k-points) on 4 vCPUs (AMD EPYC), summing to 1.9 min.", "Together these used 54 vCPU-minutes."]}}